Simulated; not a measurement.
{"formula": "KAg2ScCl6", "space_group": "R3", "property": "refractive index and optical absorption", "method": {"name": "r²SCAN+rVV10 by independent particles, moved to HSE06's gap, without excitons, local fields, phonons or spin–orbit coupling", "program": "dft", "known_error": "In our tests on 54 crystals with direct gaps over 1.2 eV, it missed the refractive index measured below the gap by 3% on average, while Abbe numbers were about a quarter too high, and absorption near the edge was often only half the measured."}, "notes": ["The onsets rest on HSE06's gap, which is too narrow in such halides, and leave out excitons, which lower a real edge and so take back part of that error. In our tests on five, that gap lay from 1.5 eV under the measured edge of absorption to 0.3 above it.", "Coordinates of k are in the reciprocal axes of the conventional cell.", "The remaining notes are on the crystal's structure and ground state.", "r²SCAN+rVV10 puts Cu's and Ag's filled d levels too high, so such a compound's gap is typically 1 to 2 eV too narrow, and can close."], "values": {"refractive_index_at_long_wavelengths": 1.82, "electronic_permittivity": 3.32, "refractive_index_at_589_nm": 1.86, "birefringence_at_long_wavelengths": 0.003, "birefringence_at_589_nm": 0.003, "abbe_number": 28, "onset_of_direct_absorption_at_1_per_μm_eV": 4.15, "onset_above_band_gap_eV": 0.04, "onset_of_direct_absorption_at_10_per_μm_eV": 4.3, "direct_absorption_at_589_nm_per_μm": 0, "efficiency_of_an_ideal_solar_cell_0.5_μm_thick_by_direct_absorption_percent": 0.0}, "structure": {"cell": {"a": 6.856, "c": 18.675}, "sites": [["K", "3a", 0, 0, 0], ["Ag", "3a", 0, 0, 0.189], ["Ag", "3a", 0, 0, 0.7115], ["Sc", "3a", 0, 0, 0.517], ["Cl", "9b", 0.0008, 0.3064, 0.4433], ["Cl", "9b", 0.0738, 0.714, 0.2662]], "relaxed_in": "r²SCAN+rVV10", "starting_structure": "a calculated one from the Alexandria database"}, "ground_state": {"method": "r²SCAN+rVV10", "program": "dft", "energy_above_hull_meV_per_atom": 40, "magnetic_order": "none"}, "notes_on_the_results": {"notes": ["Every transition is moved up by 1.28 eV, which makes the least direct gap 4.15 eV, as in HSE06. The band gap in HSE06 is 4.10 eV, and without phonons nothing is absorbed between the two.", "The transition across r²SCAN+rVV10's least direct gap, at the zone-boundary point k = (0, 0.5, 1), is weak: its Kane energy 2|p|²/m is 0.20 eV, as a mean over polarisations (0.22 across c and 0.16 along c). No transition at that point up to 3.0 eV higher has a mean Kane energy of 1 eV.", "Up to 11 eV, the mean ε₂, smoothed by 0.1 eV, has 5 peaks, of which the lowest in energy and the most prominent are 1.1 at 4.4 eV, 1.1 at 5.2 eV, 2.8 at 6.7 eV and 3.4 at 8.3 eV."]}, "run_times": {"this_property": ["HSE06 single point with band energies (10 atoms, 50 k-points, bands at 3 k-points): 57 s on 16 vCPUs (Intel Xeon).", "r²SCAN+rVV10 single point with independent-particle optics (10 atoms, 4×4×4 k-mesh, 102 bands, k·p interpolation between the k-points): 55 s on 4 vCPUs (Intel Xeon).", "r²SCAN+rVV10 single point with independent-particle optics (10 atoms, 4×4×4 k-mesh, 1 k-point for the optics, 26 empty bands): 77 s on 4 vCPUs (Intel Xeon).", "Together these used 24 vCPU-minutes."]}}